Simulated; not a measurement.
{"formula": "YSc(AsO4)2", "space_group": "I-4m2", "property": "quasiparticle band gap", "method": {"name": "G₀W₀ from r²SCAN, without phonons or spin–orbit coupling, but for the values that name the coupling", "program": "dft", "known_error": "In our tests on 25 oxides such as SnO₂, CaO and LaAlO₃, G₀W₀ from r²SCAN missed 12 measured band gaps by 0.4 eV on average, either way, and lay 0.3 above 13 edges of absorption."}, "notes": ["For the gap with spin–orbit coupling, each band edge is moved as the coupling moves it in r²SCAN.", "Excitons absorb light below this gap: by some tens of meV in a covalent semiconductor, by up to several tenths of an eV in an oxide, and by 1 to 4 eV where molecular ions or separate groups, such as NO₂⁻ or VO₄³⁻, hold them.", "The DFT code gives the quasiparticle levels, and our own scripts extrapolate them in plane waves and k-points and interpolate them onto a denser mesh of k-points.", "Coordinates of k are in the reciprocal axes of the conventional cell."], "caution": "Some of these results are doubtful; see the notes after them.", "values": {"band_gap_eV": 6.96, "gap_type": "direct, or nearly so", "valence_top_at": "Γ", "conduction_bottom_at": "Γ", "least_direct_gap_eV": 6.96, "numerical_error_eV": 0.07, "quasiparticle_weight_at_valence_top": 0.78, "quasiparticle_weight_at_conduction_bottom": 0.82, "gap_between_the_same_states_in_r²SCAN_eV": 4.65, "gap_between_the_same_states_with_bare_exchange_eV": 15.7, "band_gap_with_spin_orbit_eV": 6.96, "least_direct_gap_with_spin_orbit_eV": 6.96}, "structure": {"cell": {"a": 6.917, "c": 6.192}, "sites": [["Y", "2a", 0, 0, 0], ["Sc", "2c", 0, 0.5, 0.25], ["As", "2b", 0, 0, 0.5], ["As", "2d", 0, 0.5, 0.75], ["O", "8i", 0.1878, 0, 0.6749], ["O", "8i", 0.3205, 0, 0.0669]], "relaxed_in": "r²SCAN", "starting_structure": "a calculated one from the Alexandria database"}, "ground_state": {"method": "r²SCAN", "program": "dft", "energy_above_hull_meV_per_atom": 19, "band_gap_eV": 4.65, "magnetic_order": "none"}, "notes_on_the_results": {"notes": ["Those differ slightly, which adds to the error of any difference between the runs, and can by itself fail a check.", "Other k-points, in another valley or along a flat band, lie so near an edge in energy that whether the gap is direct is too close to tell. Taken at face value, the valence band is about as high at a point near k = (0, 0, 0.26) as at Γ.", "On 64 k-points, with the screening and the empty bands cut off at 100 eV, G₀W₀'s gap is an unconverged 6.77 eV. Extrapolating the mesh, from 32 and 64 points, changes that by −0.01 eV. Extrapolating the basis, by runs with harder PAW files and cutoffs of up to 260 eV on a coarser mesh, and by a remainder that is fitted to higher cutoffs in small cells, changes it by +0.20 eV. The numerical error is about ±0.07 eV, mostly from the basis.", "Spin–orbit coupling changes r²SCAN's gap by under 0.02 eV."]}, "run_times": {"this_property": ["G₀W₀@r²SCAN quasiparticle energies with their ground state, 3 runs (12 atoms, 386 bands, 100 eV screening cutoff): from 19 s (4 k-points) to 99 s (4×4×4 k-mesh) on 4 vCPUs (Intel Xeon), summing to 2.9 min.", "G₀W₀@r²SCAN quasiparticle energies with their ground state, 3 runs (12 atoms, 4 k-points): from 71 s (412 bands, 105 eV screening cutoff) to 15 min (1,460 bands, 260 eV screening cutoff) on 4 vCPUs (Intel Xeon), summing to 20 min.", "r²SCAN single point with band energies, 2 runs (12 atoms, 4×4×4 k-mesh): 8 s (bands at 1 k-point) and 9 s (bands at 10 k-points) on 4 vCPUs (Intel Xeon).", "r²SCAN+SOC single point with band energies (12 atoms, 4×4×4 k-mesh, with a search for the band edges over many further k-points): 10 s on 16 vCPUs (Intel Xeon).", "Together these used 95 vCPU-minutes."]}}